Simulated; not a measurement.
{"formula": "NaCaIrH6", "space_group": "F-43m", "property": "refractive index and optical absorption", "method": {"name": "r²SCAN by independent particles, moved to HSE06's gap, without excitons, local fields, phonons or spin–orbit coupling", "program": "dft", "known_error": "In our tests on 54 crystals with direct gaps over 1.2 eV, it missed the refractive index measured below the gap by 3% on average, while Abbe numbers were about a quarter too high, and absorption near the edge was often only half the measured."}, "notes": ["If p, d or f levels of Ir form a band edge, spin–orbit coupling mixes them, which can brighten a weak or forbidden transition, though not one that parity forbids.", "If this gap lies between the filled and the empty d levels of Ir, excitations within that shell can absorb light far below it.", "The onsets share the error of HSE06's gap. In our tests on nine compounds of Pd, Pt or Ir without moments, none an oxide, fluoride or chloride, HSE06 missed the measured gap by 0.3 eV on average, either way.", "The remaining notes are on the crystal's structure and ground state.", "The gap in r²SCAN is typically 20 to 30% too narrow, by our tests.", "With spin–orbit coupling a gap in r²SCAN is usually too narrow, so it needn't be nearer the real one than the gap without."], "caution": "Some of these results are doubtful; see the notes after them.", "structure": {"cell": {"a": 7.175}, "sites": [["Na", "4a", 0, 0, 0], ["Ca", "4b", 0.5, 0.5, 0.5], ["Ir", "4c", 0.25, 0.25, 0.25], ["H", "24g", 0.0177, 0.25, 0.25]], "relaxed_in": "r²SCAN", "starting_structure": "a calculated one from the Materials Project"}, "values": {"refractive_index_at_long_wavelengths": 1.94, "electronic_permittivity": 3.77, "refractive_index_at_589_nm": 1.98, "abbe_number": 32, "onset_of_direct_absorption_at_1_per_μm_eV": 5.31, "onset_above_band_gap_eV": 0.49, "onset_of_direct_absorption_at_10_per_μm_eV": 5.83, "direct_absorption_at_589_nm_per_μm": 0, "efficiency_of_an_ideal_solar_cell_0.5_μm_thick_by_direct_absorption_percent": 0.0}, "ground_state": {"method": "r²SCAN", "program": "dft", "energy_above_hull_meV_per_atom": 0, "magnetic_order": "none"}, "notes_on_the_results": {"notes": ["Every transition is moved up by 1.01 eV, which makes the least direct gap 4.84 eV, as in HSE06. That is also its band gap, to within 0.02 eV.", "The transition across r²SCAN's least direct gap, at X, is weak: its Kane energy 2|p|²/m is 0.09 eV, as a mean over polarisations. That is summed over the 2 transitions within about 0.03 eV of the lowest. The first transition at that point whose mean Kane energy is 1 eV or more lies 0.96 eV higher.", "Direct absorption that is under 1 per μm, but can still matter in a thick piece, begins at the least direct gap of 4.84 eV.", "Up to 12 eV, the mean ε₂, smoothed, has 5 peaks, of which the lowest in energy and the most prominent are 4.2 at 6.5 eV, 8.1 at 7.3 eV, 4.8 at 10.1 eV and 5.9 at 11.0 eV.", "Spin–orbit coupling, which is left out, narrows the least direct gap by 0.30 eV, and may move the onsets by as much."]}, "run_times": {"this_property": ["HSE06 single point with band energies (9 atoms, 4×4×4 k-mesh, bands at 1 k-point): 9 s on 16 vCPUs (AMD EPYC).", "r²SCAN single point with independent-particle optics, 2 runs (9 atoms, 6×6×6 k-mesh): 8 s (1 k-point for the optics, 25 empty bands) and 14 s (33 empty bands) on 4 vCPUs (AMD EPYC).", "Together these used 3.9 vCPU-minutes."]}}